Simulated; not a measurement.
{"formula": "HgPuI3", "space_group": "P-1", "property": "refractive index and optical absorption", "method": {"name": "r²SCAN+rVV10 by independent particles, moved to HSE06's gap, without excitons, local fields, phonons or spin–orbit coupling", "program": "dft", "known_error": "We have no test on magnets, and in our tests on 54 other crystals with direct gaps over 1.2 eV, it missed the refractive index measured below the gap by 3% on average."}, "notes": ["Spin–orbit coupling, which is left out, splits a partly filled f shell, and may change the gap and this spectrum markedly.", "The onsets share the error of HSE06's gap. We have no test on such magnets, and in our tests on four magnetic dioxides of actinides HSE06 missed the measured gap by 0.3 eV on average.", "The remaining notes are on the crystal's structure and ground state.", "The crystal's structure is within 0.1 Å of space group C2/m.", "A partly filled 5f shell has several states in r²SCAN, and a calculation can end in one that is up to 0.1 eV per atom above the lowest, with another gap and another ranking of the magnetic orders. An order of the 5f electrons can distort a crystal far more here than it really does: in our tests it strained a cubic one by 3.5%.", "r²SCAN puts the filled 5f levels of plutonium too high and the empty ones too low, so the real gap may be much wider than r²SCAN's, as it was by 1.5 to 2 eV in our tests of three dioxides.", "r²SCAN+rVV10 can choose the wrong magnetic order, or give one to a crystal that really has none."], "caution": "The crystal's structure or ground state is in some doubt; see the notes after the results.", "structure": {"cell": {"a": 7.656, "b": 7.689, "c": 9.482, "alpha": 98.02, "beta": 98.14, "gamma": 119.16}, "sites": [["Hg", "2i", 0.2068, 0.2053, 0.4988], ["Pu", "2i", 0.3316, 0.6685, 0.0003], ["I", "2i", 0.0664, 0.7145, 0.2041], ["I", "2i", 0.286, 0.933, 0.7961], ["I", "2i", 0.3795, 0.3796, 0.1761]], "relaxed_in": "r²SCAN+rVV10", "starting_structure": "a calculated one from the Alexandria database"}, "values": {"refractive_index_at_long_wavelengths": 2.11, "electronic_permittivity": 4.44, "refractive_index_at_589_nm": 1.94, "refractive_index_at_589_nm_by_polarisation": {"at 23° from a": 1.77, "at 36° from c": 1.88, "at 62° from b": 2.15}, "birefringence_at_long_wavelengths": 0.119, "birefringence_at_589_nm": 0.375, "abbe_number": null, "onset_of_direct_absorption_at_1_per_μm_eV": 1.68, "onset_above_band_gap_eV": 0.04, "onset_of_direct_absorption_at_10_per_μm_eV": 3.56, "direct_absorption_at_589_nm_per_μm": 3.6, "efficiency_of_an_ideal_solar_cell_0.5_μm_thick_by_direct_absorption_percent": 25.0}, "ground_state": {"method": "r²SCAN+rVV10", "program": "dft", "energy_above_hull_meV_per_atom": 109, "magnetic_order": "antiferromagnetic", "kind_of_order_is_decided_in_this_method": false}, "notes_on_the_results": {"notes": ["Every transition is moved up by 0.97 eV, which makes the least direct gap 1.67 eV, as in HSE06. The band gap in HSE06 is 1.64 eV, and without phonons nothing is absorbed between the two.", "The transition across r²SCAN+rVV10's least direct gap is weak: its Kane energy 2|p|²/m is 0.01 eV, as a mean over polarisations. No transition at that point up to 3.0 eV higher has a mean Kane energy of 1 eV.", "The polarisations' onsets lie close together: their spread, from where one reaches 1 per μm to where all do, is 0.05 eV.", "Up to 9 eV, the mean ε₂, smoothed by 0.1 eV, has peaks of 1.0 at 2.0 eV, 0.48 at 2.9 eV and 5.8 at 6.5 eV.", "Light of 589 nm lies above the direct gap, so the index there is the real part of a complex one, which we haven't tested and which can change fast with the wavelength. The mean index doesn't rise from 656 nm to 486, where it is 2.26 and 2.20, so it has no Abbe number.", "Sunlight (AM1.5G) offers 24.3 mA/cm² above the band gap of 1.64 eV, of which a film 500 nm thick on a mirror, with no reflection at its front, absorbs 20.3. With only the radiative loss of a perfect absorber with that gap, a film's efficiency would be 25.0%. That is as uncertain as the absorption near the edge.", "The shift exceeds the gap that it corrects, so the strength of the absorption near the edge is uncertain. Where that absorption is strong, the index is uncertain too, even at long wavelengths. In a magnet one shift for all transitions is crude, and those within an ion's own shell, which colour many such crystals, are missing. Local fields would lower the index and the absorption most for light polarised perpendicular to its layers. In our tests on four layered semiconductors, that index less the one within the layers was 0.2 to 0.6 too high, so a large birefringence may be half the real one, and a small one many times too small or of the wrong sign. With Pu, spin–orbit coupling could lower the edge by anything from almost nothing to about 1.2 eV, and no value from this spectrum is corrected for that. If p, d or f levels of Hg, Pu and I form a band edge, spin–orbit coupling mixes them, which can brighten a weak or forbidden transition, though not one that parity forbids. r²SCAN+rVV10 misplaces the f levels of Pu, so the transitions from or to them are unreliable.", "The remaining notes are on the crystal's structure and ground state.", "The crystal's relaxation began in space group R-3 with 10 atoms in the primitive cell, and didn't keep that symmetry.", "The ground state's moments on plutonium are the spins alone, without the orbital moments that spin–orbit coupling brings. The real moments on plutonium, and their order, may be quite different, or they may vanish.", "The magnetic order is undecided, since the lowest states are too close to rank with confidence.", "The ground state's band edges weren't searched for again with spin–orbit coupling, so its gap with that may be too wide."]}, "run_times": {"this_property": ["HSE06 single point with band energies, 2 runs (20 atoms, 6 k-points, bands at 7 k-points, spin-polarised): 39 to 90 min each on 32 vCPUs (Intel Xeon).", "PBEsol+U single point, 2 runs (20 atoms, 4 k-points, spin-polarised): 69 s to 3.3 min each on 4 vCPUs (Intel Xeon).", "PBEsol+U search for the lowest filling of the orbitals (20 atoms, 4 k-points, spin-polarised, light settings): 18 min on 4 vCPUs (Intel Xeon).", "r²SCAN+rVV10 single point with independent-particle optics, with its SCF unconverged, 4 runs (20 atoms, 60 k-points, spin-polarised): from 13 min to 26 min (both of those: 1 k-point for the optics, 86 empty bands) on 16 vCPUs (Intel Xeon), summing to 83 min.", "r²SCAN+rVV10 single point with independent-particle optics, 2 runs (20 atoms, 60 k-points, spin-polarised): 22 min (1 k-point for the optics, 86 empty bands) and 1.9 h (200 empty bands, k·p interpolation between the k-points) on 32 vCPUs (Intel Xeon).", "Together these used 165 vCPU-hours."]}}